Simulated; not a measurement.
{"what": "One Ar atom of 50 eV hits bare W(110), along the normal, as an ion from a plasma would", "aimed_at": "point 1 of an evenly scattered sequence", "series": "Other records change one of the energy, the projectile, the angle, the aim and the surface.", "method": "Born–Oppenheimer dynamics on r²SCAN forces from plane-wave PAW DFT in VASP, at a cutoff of 400 eV, with the PAW files W_sv_GW and Ar_GW, the Γ point, Gaussian smearing of 0.2 eV and no dipole correction. Our script moved the atoms by velocity Verlet, with a varying time step. The slab was relaxed in r²SCAN, to forces of 0.03 eV/Å, and starts at rest, with no thermal or zero-point motion. The Ar arrives as a neutral atom with 50 eV far from the surface, and stands for an ion that has been neutralised on its way in. The atoms at the slab's back are on weak springs, with friction and a mass of at least 16 daltons, so that they take up the shock as a deep solid would. Atoms over 5.4 Å to the side of the first contact have a weaker friction, which takes up what would have spread sideways, unless the projectile has touched them or they're off their sites. Spin-polarised states are tried as atoms come loose, but only for H and for those with two or more unpaired electrons when free, and not always for fast ones, which can be taken out from 1 Å beyond a bond's length. If a trial's state is lower, and the atom or group that gains the moment is loose, that gets the difference back as motion, having been pulled back by too high a state. Otherwise the difference is lost. Whatever comes clear of the slab is taken out of the cell, and its energy is corrected for the rest of its way by calculating it and the slab apart. The run ends 60 fs after the last atom had 1 eV or was on its way out, or at a limit of time or steps. It goes on for up to 510 fs after the hardest collision while a halogen, or a projectile heavier than He, is driven in and most of the energy is potential, since it may then rebound. If a bond has changed, an atom other than H is over 2 Å from its place, or the slab has gained or lost an atom, it's then relaxed with its back held, which is a sudden quench.", "surface": "The slab was cut from the bulk crystal, with 5 atomic layers. The lowest 2 are held at the bulk's places. For this impact it was repeated sideways, to 2.17 times the area. The cell is W₁₃₀, over 184 Å², and 8.9 Å thick. Here only 26 atoms count as its back, and the rest are free.", "known_errors": "This is one trajectory, and no yield or mean. The first collision changes smoothly with the aim and the energy, but what leaves and what damage stays can change wholly with a shift of a few tenths of an Å, as a real surface's vibrations would bring. The surface is undamaged, where one under a plasma is soon disordered. The electrons stay in their ground state, so an ion's neutralisation energy and any heating of the electrons are left out. Along the part of its path that lies no more than 1 Å outside the slab, Lindhard and Scharff's formula puts the projectile's loss to them at 1.6 eV (3% of its energy), which is only a rough guide for so slow an atom. The usual cells' sizes and frictions were tested with the learned potential NEP89 and a ZBL repulsion, on 780 impacts of Ar at 25 to 75 eV on 13 surfaces, against cells of about 800 to 1,500 atoms, which for the amorphous ones were wider but no deeper. The projectile's fate was the same in 97%, and the energy that it kept differed by a mean 0.4% of the impact's. Where either cell lost an atom off its top, both lost as many in about 70%. The counts of broken bonds differed by 28% of their mean. In r²SCAN this method passed our check against measured scattering and trapping of noble gases on Pt and W, which doesn't test damage or sputtering. For Xe of 4 to 14 eV on Pt(111), the 89 of 96 trajectories that left at the measured angles lost a mean 47% of their energy, against 53% measured at 800 K (Rettner, Barker and Bethune, Phys. Rev. Lett. 67, 2183 (1991), read off a later replot). Their mean error was 11% of the loss, and 34% of its larger changes, of which 94% had the right sign. That met the mark that we had set beforehand. Of He atoms of 8, 15 and 25 eV on W(100), in a narrower cell of 64 atoms with the c(2×2) reconstruction, 0 of 32, 4 of 32, 9 of 32 weren't reflected, which a thin slab and a short run overstate, against 1%, 6%, 20% measured (van Gorkum and Kornelsen, Radiat. Eff. 52, 25 (1980)). That met the mark that we had set beforehand.", "depths": "Depths count down from the host's top, which is the highest atom of its own elements in the slab at rest, outside any loose molecule, and are negative above that. Bonds are judged by distance.", "first_atoms_near_the_line_of_flight_in_r²SCAN": [{"atom": "W", "depth_Å": 0.0, "off_the_line_by_Å": 0.87, "bonded_to": "10 W", "its_shortest_bond_Å": 2.67, "Bader_charge_e": -0.06}, {"atom": "W", "depth_Å": 2.15, "off_the_line_by_Å": 0.84, "bonded_to": "14 W", "its_shortest_bond_Å": 2.67, "Bader_charge_e": 0.05}, {"atom": "W", "depth_Å": 4.4, "off_the_line_by_Å": 0.87, "bonded_to": "14 W", "its_shortest_bond_Å": 2.74, "Bader_charge_e": 0.01}, {"atom": "W", "depth_Å": 6.64, "off_the_line_by_Å": 0.84, "bonded_to": "14 W", "its_shortest_bond_Å": 2.67, "Bader_charge_e": 0.05}], "outcome_in_r²SCAN": "The Ar is reflected, and keeps 26.26 eV (52.5% of its energy). Nothing else leaves within 373 fs. No bond is left broken or new.", "the_trajectory_in_r²SCAN": {"fs": 373, "steps": 123, "the_projectile's_greatest_depth_Å": -0.75, "its_closest_approaches_Å": {"W": 1.44}, "what_came_clear": [{"what": "Ar", "through": "the top", "clear_after_fs": 78, "kinetic_energy_far_away_eV": 26.26, "degrees_from_the_normal": 30, "turned_by_degrees": 150, "cost_of_the_rest_of_its_way_when_taken_out_eV": 0.02}], "greatest_kinetic_energy_of_one_of_the_slab's_atoms_eV": {"W": {"in_the_trajectory": 12.88, "from_a_head-on_collision_of_two_free_atoms": 29.33}}, "where_the_energy_is_at_the_end_eV": {"the_motion_of_all_that_left": 26.26, "the_motion_of_all_that_stayed": 5.45, "potential_energy": 7.21, "taken_up_by_friction": 10.99, "lost_by_the_total's_error": 0.09}, "some_steps": {"columns": ["fs", "the projectile's depth, Å", "its kinetic energy, eV", "its nearest atom, Å", "the slab's kinetic energy, eV", "the potential energy, eV"], "rows": [[0.8, -4.17, 50.02, "W 4.26", 0.0, -0.03], [5.0, -3.52, 49.98, "W 3.63", 0.0, 0.0], [9.2, -2.87, 49.75, "W 3.00", 0.0, 0.22], [13.4, -2.22, 48.67, "W 2.39", 0.0, 1.28], [17.7, -1.57, 41.72, "W 1.80", 0.05, 8.12], [22.9, -0.98, 17.08, "W 1.44", 3.83, 29.31], [24.0, -0.91, 16.76, "W 1.47", 6.17, 27.18], [30.2, -0.76, 22.8, "W 1.80", 13.27, 13.83], [44.3, -1.35, 22.32, "W 2.02", 17.13, 10.47], [56.2, -2.47, 25.92, "W 3.13", 13.34, 10.69], [62.0, -3.03, 26.2, "W 3.46", 12.88, 10.86], [73.5, -4.16, 26.29, "W 4.33", 11.36, 12.29], [115.3, null, null, null, 7.96, 15.34], [367.3, null, null, null, 5.41, 7.34]]}}, "the_hardest_collision": {"about": "The step with the greatest force on the projectile, before anything had left. Its potential energy counts from the slab at rest and the projectile far away, and is a single point in each method on r²SCAN's structures. ", "fs": 22.9, "depth_Å": -0.98, "nearest_atom": "W", "distance_Å": 1.44, "r²SCAN_force_eV_per_Å": 101.5, "the_projectile's_kinetic_energy_eV": 17.08, "potential_energy_eV": {"r²SCAN": 29.31, "r²SCAN+rVV10": 29.1, "PBEsol": 28.14, "RPBE": 30.17}, "the_methods'_spread": "2.03 eV, which is 4% of the impact's energy"}, "starting_structure": {"about": "36 atoms at and beneath the first contact, relaxed in r²SCAN. All places are in Cartesian Å, with x and y from the aim, and z from the host's top. The line of flight crosses x = y = 0 at z = 2.00.", "cell": [[8.579, -10.784, 0.0], [13.821, 4.044, 0.0], [0.0, 0.0, 22.9]], "atoms": ["W -0.59 -0.64 0.00", "W -0.11 2.05 0.00", "W 2.27 0.71 0.00", "W 1.80 -1.99 0.00", "W -2.97 0.70 0.00", "W -1.06 -3.34 0.00", "W -3.45 -1.99 0.00", "W -2.49 3.40 0.00", "W 2.75 3.40 0.00", "W 4.66 -0.64 0.00", "W 0.37 4.75 0.00", "W 1.32 -4.69 0.00", "W 4.18 -3.34 0.00", "W 5.13 2.05 0.00", "W -5.35 2.05 0.00", "W -5.83 -0.64 0.00", "W 0.84 0.03 -2.15", "W -1.54 1.38 -2.15", "W -2.02 -1.32 -2.15", "W 0.37 -2.67 -2.15", "W 1.32 2.73 -2.15", "W 3.23 -1.32 -2.15", "W 3.70 1.38 -2.15", "W -1.06 4.07 -2.15", "W -4.40 0.03 -2.15", "W -2.49 -4.01 -2.15", "W -3.92 2.73 -2.15", "W 2.75 -4.01 -2.15", "W -0.11 -5.36 -2.15", "W -0.59 -0.64 -4.40", "W -0.11 2.05 -4.40", "W 2.27 0.70 -4.40", "W 1.80 -1.99 -4.40", "W -2.97 0.70 -4.40", "W -1.06 -3.34 -4.40", "W -3.45 -1.99 -4.40"]}, "run_times": ["r²SCAN relaxation in VASP, 2 runs (130 atoms): 6,508 to 8,967 s each on 32 vCPUs (AMD EPYC).", "single points of a free atom or molecule in VASP, in several spin states (r²SCAN) (1 atoms): 32 s on 16 vCPUs (AMD EPYC).", "a leg of a r²SCAN trajectory in VASP, 2 runs (131 atoms): 10,670 to 12,119 s each on 32 vCPUs (AMD EPYC, Intel Xeon).", "single points in VASP (r²SCAN, r²SCAN+rVV10, PBEsol, RPBE), 2 runs (130 to 131 atoms): 977 to 1,585 s each on 32 vCPUs (AMD EPYC, Intel Xeon).", "single points of a free atom or molecule in VASP, in several spin states (r²SCAN, r²SCAN+rVV10, PBEsol, RPBE) (1 atoms): 54 s on 16 vCPUs (AMD EPYC).", "r²SCAN single point in VASP, with Bader's charges by critic2 (130 atoms): 938 s on 32 vCPUs (AMD EPYC)."]}